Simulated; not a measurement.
{"formula": "PdGeF6", "space_group": "P-31c", "property": "magnetic ordering temperature, exchange couplings and magnons", "method": {"name": "r²SCAN fit to collinear orders' energies, with a classical Monte Carlo", "program": "The DFT code and UppASD 6.0.2", "known_error": "On insulators in our tests, it came within a quarter of the measured ordering temperature for 8 of 17, and was mostly too high."}, "notes": ["The couplings are from the energies of collinear orders, with the relaxed crystal held. 11 runs were made, in cells of up to 32 atoms. The k-meshes have 24 to 75 points.", "The magnons are from linear spin-wave theory without anisotropy.", "The Curie–Weiss temperature is much rougher than an ordering temperature, and can have the wrong sign where couplings compete.", "A coupling's neighbours are the number of such pairs that an atom of its first site has, on average.", "With the same couplings, quantum spins S would have mean-field and Curie–Weiss temperatures (S + 1)/S times as large as these classical ones.", "The remaining notes are on the crystal's structure and ground state.", "r²SCAN can choose the wrong magnetic order, or give one to a crystal that really has none."], "caution": "The crystal's structure or ground state is in some doubt; see the notes after the results.", "values": {"neel_temperature_K": 9.5, "mean_field_temperature_K": 13, "curie_weiss_temperature_K": -11, "model_keeps_the_order": true, "magnon_bandwidth_meV": 3.5, "fastest_magnon_speed_km_per_s": 2.1, "slowest_magnon_speed_km_per_s": 1.0, "mean_spins_with_what_they_induce_μB": {"Pd": 2.0}, "chief_couplings": [{"pair": "Pd–Pd", "distance_Å": 4.91, "neighbours": 6, "spins": "parallel", "J_meV": 0.05}, {"pair": "Pd–Pd", "distance_Å": 5.44, "neighbours": 6, "spins": "opposed", "J_meV": -0.51}, {"pair": "Pd–Pd", "distance_Å": 7.33, "neighbours": 6, "spins": "opposed", "J_meV": 0.0}]}, "structure": {"cell": {"a": 4.915, "c": 9.289}, "sites": [["Pd", "2c", "1/3", "2/3", 0.25], ["Ge", "2b", 0, 0, 0], ["F", "12i", 0.0129, 0.3063, 0.6121]], "relaxed_in": "r²SCAN", "starting_structure": "a calculated one from the Alexandria database"}, "ground_state": {"method": "r²SCAN", "program": "dft", "energy_above_hull_meV_per_atom": 10, "magnetic_order": "antiferromagnetic"}, "notes_on_the_results": {"notes": ["They are fitted to E = −Σ J e·e over pairs of unit vectors, so a positive J favours parallel spins. There are 4 couplings, out to 9.3 Å, which take in those of longer bonds. Of the couplings, 1 is too small to tell from none, and taken as none. The fit has no separate term for 3 bonds within that reach, the shortest at 8.51 Å, so their couplings are either missing or taken in by others. The fit misses the energies by 0.00 meV per spin, where those energies span 3.0 meV per spin.", "All of one atom's couplings add up to: Pd +3.32 meV. In such a sum each counts as positive where it favours this order. In the model, parallel spins lie 3.0 meV per spin above this order, with the structure held.", "In the model this order is stable against every small turn, so no spiral, canting or other order lies lower.", "The remaining notes are on the crystal's structure and ground state.", "The crystal lies 10 meV per atom above another structure of this formula, one from Alexandria in space group R-3.", "Without a U, the gap in r²SCAN of a compound with moments on an open d shell can be several times too narrow."]}, "run_times": {"this_property": ["r²SCAN single point, 2 runs (16 atoms, 75 k-points, spin-polarised): 8 to 15 s each on 4 vCPUs (AMD EPYC).", "r²SCAN single point, 9 runs (32 atoms, spin-polarised): from 8 s (48 k-points) to 17 s (24 k-points) on 16 vCPUs (AMD EPYC), summing to 97 s.", "UppASD, classical Heisenberg Monte Carlo temperature scan with the model's ground state and spin waves (2 spins and 18 couplings per cell, supercells of some thousands of spins): 26 s on 16 vCPUs (AMD EPYC).", "Together these used 34 vCPU-minutes."]}}